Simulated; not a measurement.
{"formula": "(C4H8N10)Cl2·2H2O", "space_group": "P-1", "property": "Bader charges", "method": {"name": "r²SCAN+rVV10, with Bader's analysis of the density", "program": "our DFT code", "known_error": "In our tests on over 100 crystals, our DFT code's and VASP's mean charges of an element differed by 0.01 e in the median, and by about 0.3 e at most, in perchlorates, where our DFT code's match a calculation with all the electrons."}, "notes": ["Sites are numbered by element in the order of the structure's list, and are given only where an element's atoms differ by 0.05 e or more.", "A Bader charge is not an oxidation state: in a salt it's usually smaller, and in an alloy it also counts how the atoms share the space.", "Our own script averages the atoms' charges, and gives any maximum of the density on a bond between two like atoms of a non-metal or metalloid to those atoms.", "The remaining notes are on the crystal's structure and ground state.", "In a crystal of molecules, the gap in r²SCAN+rVV10 was typically 35 to 45% narrower than by G₀W₀ in our tests."], "structure": {"cell": {"a": 5.118, "b": 7.293, "c": 8.325, "alpha": 108.86, "beta": 97.51, "gamma": 93.68}, "sites": [["C", "2i", 0.0184, 0.3233, 0.1395], ["C", "2i", 0.3216, 0.5633, 0.3098], ["H", "2i", 0.0332, 0.9114, 0.3181], ["H", "2i", 0.2016, 0.3057, 0.9209], ["H", "2i", 0.2403, 0.8885, 0.0434], ["H", "2i", 0.2702, 0.1018, 0.6801], ["H", "2i", 0.3107, 0.8252, 0.8316], ["H", "2i", 0.4225, 0.677, 0.4249], ["O", "2i", 0.1252, 0.1818, 0.707], ["N", "2i", 0.0511, 0.5596, 0.5714], ["N", "2i", 0.0923, 0.448, 0.3051], ["N", "2i", 0.1877, 0.8092, 0.915], ["N", "2i", 0.2004, 0.3685, 0.0532], ["N", "2i", 0.3874, 0.5173, 0.1585], ["Cl", "2i", 0.3981, 0.0706, 0.3018]], "relaxed_in": "r²SCAN+rVV10", "starting_structure": "a measured one from the Crystallography Open Database"}, "values": {"mean_charges_e": {"C": 1.41, "H": 0.5, "O": -1.23, "N": -0.77, "Cl": -0.75}, "charges_of_unlike_sites_e": {"C1": 1.76, "C2": 1.06, "H1": 0.6, "H2": 0.57, "H3": 0.51, "H4": 0.61, "H5": 0.51, "H6": 0.23, "N1": 0.01, "N2": -0.9, "N3": -1.34, "N4": -0.91, "N5": -0.73}, "mean_basin_volumes_Å3": {"C": 6.4, "H": 2.7, "O": 19.0, "N": 13.0, "Cl": 31.5}}, "ground_state": {"method": "r²SCAN+rVV10", "program": "our DFT code", "energy_above_hull_meV_per_atom": 252, "magnetic_order": "none"}, "run_times": {"this_property": ["Our DFT code, r²SCAN+rVV10 single point with Bader charges (30 atoms, 140 k-points): 26 s on 16 vCPUs (Intel Xeon)."]}}